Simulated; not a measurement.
{"capacitor": "A film of polar (Pca2₁) Hf₀.₅Zr₀.₅O₂ (001), 8 cation planes thick, at the polar bulk's lattice, between N-ended TiN(111) electrodes, with 1/2 O removed and 1/2 F added for each outermost cation at the top face", "model": "It's a periodic stack at 0 K, which starts as one domain with abrupt, coherent interfaces, though the search may move their outermost anions. One slab of the electrode joins the film's top to the next image's bottom, which shorts the capacitor. The cell's area is 79.2 Å², each plane has 6 of the film's cations, and the electrodes are strained onto it. The alloy is one ordered arrangement, with the same composition in every layer, so its gap can differ from a random alloy's. Unless a change is named, the film starts stoichiometric, with each face ending in half of a plane of O, one for each outermost cation. Polarisation is counted from the cubic fluorite's, with every O kept between its two planes of cations.", "method": "Plane-wave PAW DFT in VASP 6.6.1 at 520 eV, with 2 irreducible k-points, Gaussian smearing of 0.15 eV and no spin. For each face the learned potential PET-MAD proposed structures, from a basin-hopping search of the registry and the outermost atoms' places, at one orientation of the electrode. Where it found several low ones, they were ranked by three DFT steps each, in a film of 6 cation planes whose middle was held as in the bulk. The whole stack's atoms and its third cell vector were then relaxed in r²SCAN+rVV10, with PET-MAD proposing the steps. Every other method is a single point on that structure. A barrier is the distance from the Fermi level to the film's band edge, extrapolated to its outermost cations along the straight line of the electrostatic potential at its middle's atoms, whose slope is the field. In a polar (001) fluorite that line is fitted with a tail from each face, which falls to 31% a plane, so its field is the one that the middle would have without the faces' distortions. r²SCAN+rVV10's edges are those of a crystal that repeats the film's middle, on a Γ-centred mesh and without spin–orbit coupling. Each other method's edges are those, moved by its difference from r²SCAN+rVV10 in the bulk. r²SCAN+rVV10, PBEsol, LDA and RPBE, whose gaps are too small, are each self-consistent in the whole stack, as is TASK, whose gap is wider. The values with HSE06's edges keep r²SCAN+rVV10's potential and Fermi level in the stack. The polarisation is the Berry phase of the crystal that repeats the middle, and the displacement field adds the electrons' response to the film's field, by PBEsol's optical permittivity. A layer's offset is null where it lacks a fifth or more of the bulk's anions. A contact is a pair within 1.2 times the sum of its covalent radii, and isn't a bond where anions lie between two metals.", "known_errors": "These ideal interfaces miss our marks against measured ones, which are rough, oxidised and full of defects. Our 52 barriers with HSE06's edges are a mean of 0.6 eV (28%) off, counting three that we couldn't calculate as wholly wrong, and their changes between electrodes 0.47 eV (94%), with 71% of signs right. In GaN the Fermi level always came out too near the valence band, by up to 1.2 eV. In our own tests, HSE06 in the whole stack differed from its edges alone by a mean of 0.15 eV, and by up to 0.7 (25%). An electrode twice as thick moved two stacks' barriers by up to 0.07 eV (3%), and Quantum ESPRESSO matched VASP's PBEsol barriers to a mean of 0.01 eV (under 1%). The barriers' changes on switching also miss our mark. Eight are a mean of 0.7 eV (130%) from measured ones, which is worse than guessing no change. SrRuO₃'s screening length on BaTiO₃ is 2.1 and 3.4 times two measured ones. An electrode twice as thick moved two stacks' changes by 0.05 eV (14 and 10%). The four built-in voltages that we checked against measurements were a mean of 1.3 V (about 190%) off, and two had the wrong sign. These energies have no measured values to be checked against. Faces of nearly the same energy can have very different barriers, and the search can miss a lower one. Between HfO₂, Hf₀.₅Zr₀.₅O₂ and ZrO₂ on one electrode, beyond the usual shift between those films, 30% of the barriers differed by over 0.25 eV (14% of their mean), and the worst by 2.5 eV, which can reverse the change on switching. So such a difference may come from the face that was found, and not from the film or electrode.", "numerical_checks": {"polarised_upwards": "The relaxation took 9 DFT points, and left a largest force of 0.011 eV/Å. With the faces' tails fitted, r²SCAN+rVV10's voltage across the film, as the top's barrier less the bottom's, is 1.13 V, where a plain line gives 0.57. A single point with spin ended with no moment over 0.05 µB. A finer k-mesh moves PBEsol's barriers by up to 0.006 eV (0.1% of its gap), and the voltage across the film from 1.107 to 1.097 V (by 1%).", "polarised_downwards": "The relaxation took 5 DFT points, and left a largest force of 0.027 eV/Å. With the faces' tails fitted, r²SCAN+rVV10's voltage across the film, as the top's barrier less the bottom's, is -1.46 V, where a plain line gives -1.08. A single point with spin ended with no moment over 0.05 µB."}, "doubts": ["Some of these results are doubtful; see the notes after them."], "the_film's_bulk": {"lattice": "stress-free", "atoms_in_its_cell": 12, "that_cell's_r²SCAN+rVV10_edges_A": [5.245, 5.035, 5.057], "angles_deg": [90.0, 90.0, 90.0], "gaps_eV": {"r²SCAN+rVV10": 4.59, "PBEsol": 4.03, "LDA": 3.97, "RPBE": 4.14, "TASK": 5.33, "HSE06": 5.75}, "the_polar_phase's_r²SCAN+rVV10_polarisation_across_the_film_uC_per_cm2": 54.7, "its_PBEsol_optical_permittivity": 5.22}, "the_electrodes": {"crystal": "rock-salt TiN", "face": "N-ended TiN(111)", "r²SCAN+rVV10_bulk_a_b_c_A": [4.222, 4.222, 4.222], "principal_strains_to_fit_the_film_percent": [1.4, 1.2], "atomic_planes": 11, "atoms_in_its_first_plane": {"N": 10}}, "on_switching": {"about": "Each polarity has its own lowest interfaces, so these include any change in their bonding or registry, which a real electrode may not follow. The effective screening length is ε₀ times the barrier's change over the displacement field's, and is negative where that bonding outweighs the imperfect screening.", "the_bottom_electrode": {"electron_barrier_with_the_polarisation_pointing_away_less_towards_it_eV": {"r²SCAN+rVV10": -1.67, "PBEsol": -1.58, "LDA": -1.57, "RPBE": -1.6, "TASK": -1.77, "the_methods_agree_in_sign": "yes"}, "r²SCAN+rVV10_effective_screening_length_A": -0.106}, "the_top_electrode": {"electron_barrier_with_the_polarisation_pointing_away_less_towards_it_eV": {"r²SCAN+rVV10": -0.92, "PBEsol": -0.91, "LDA": -0.88, "RPBE": -0.91, "TASK": -0.97, "the_methods_agree_in_sign": "yes"}, "r²SCAN+rVV10_effective_screening_length_A": -0.058}, "built-in_voltage_as_the_top's_electron_barrier_less_the_bottom's_interpolated_to_no_displacement_field_V": {"r²SCAN+rVV10": -0.14, "PBEsol": -0.11, "LDA": -0.1, "RPBE": -0.11, "TASK": -0.18, "the_methods_agree_in_sign": "yes"}, "mean_of_the_two_electron_barriers_upwards_less_downwards_eV": {"r²SCAN+rVV10": -0.37, "PBEsol": -0.34, "LDA": -0.34, "RPBE": -0.35, "TASK": -0.4, "the_methods_agree_in_sign": "yes"}, "energy_polarised_upwards_less_downwards_J_per_m2": {"r²SCAN+rVV10": 0.02, "PBEsol": 0.16, "LDA": 0.03, "RPBE": 0.4, "the_methods_agree_in_sign": "too close to tell"}, "r²SCAN+rVV10_voltage_on_the_top_electrode_that_would_make_both_equally_stable_to_first_order_V": -0.01}, "what_the_change_does": {"about": "These are against the same capacitor with no change. The changed face was searched afresh, so they include any change in its reconstruction or registry, which can outweigh a small change's own effect. The O goes to O₂ and the F comes from F₂ at 0 K, with no zero-point energy or correction of the molecule's binding.", "without_the_change": "It stays polar, with 126% of the bulk's polarisation across its middle.", "polarised_upwards": {"outcome": "It stays polar, with 119% of the bulk's polarisation across its middle.", "shift_of_the_top's_electron_barrier_eV": {"r²SCAN+rVV10": -0.52, "PBEsol": -0.45, "LDA": -0.46, "RPBE": -0.47, "TASK": -0.59, "the_methods_agree_in_sign": "yes"}, "energy_of_the_change_eV_for_each_atom_replaced": {"r²SCAN+rVV10": -1.43, "PBEsol": -1.37, "LDA": -1.38, "RPBE": -1.29, "the_methods_agree_in_sign": "yes", "PBEsol_on_a_finer_k-mesh": -1.37}}, "polarised_downwards": {"outcome": "It stays polar, with 124% of the bulk's polarisation across its middle.", "shift_of_the_top's_electron_barrier_eV": {"r²SCAN+rVV10": 0.07, "PBEsol": 0.08, "LDA": 0.1, "RPBE": 0.09, "TASK": 0.04, "the_methods_agree_in_sign": "too close to tell"}, "energy_of_the_change_eV_for_each_atom_replaced": {"r²SCAN+rVV10": -1.45, "PBEsol": -1.63, "LDA": -1.44, "RPBE": -1.95, "the_methods_agree_in_sign": "yes"}}}, "polarised_upwards": {"outcome": "It stays polar, with 119% of the bulk's polarisation across its middle.", "between_the_outermost_cation_planes_A": 17.44, "barriers_at_the_bottom_and_top_eV": {"HSE06's edges on r²SCAN+rVV10's line-up": {"for_electrons": [3.03, 4.16], "for_holes": [2.77, 1.64]}, "r²SCAN+rVV10": {"for_electrons": [2.61, 3.74], "for_holes": [2.03, 0.9]}, "PBEsol": {"for_electrons": [2.3, 3.4], "for_holes": [1.78, 0.67]}, "LDA": {"for_electrons": [2.26, 3.36], "for_holes": [1.77, 0.67]}, "RPBE": {"for_electrons": [2.34, 3.45], "for_holes": [1.85, 0.73]}, "TASK": {"for_electrons": [3.02, 4.19], "for_holes": [2.35, 1.19]}, "PBEsol_on_a_finer_k-mesh": {"for_electrons": [2.3, 3.4], "for_holes": [1.77, 0.68]}}, "upward_field_in_the_film_MV_per_cm": {"r²SCAN+rVV10": 6.5, "PBEsol": 6.3, "LDA": 6.3, "RPBE": 6.4, "TASK": 6.7}, "r²SCAN+rVV10_in_the_middle": {"upward_polarisation_of_its_structure_at_no_field_uC_per_cm2": 65.4, "upward_displacement_field_uC_per_cm2": 68.4, "strain_across_the_film_percent": -0.7}, "r²SCAN+rVV10_cation_planes_from_the_bottom": {"height_A": [0.0, 2.52, 5.05, 7.57, 10.08, 12.58, 15.01, 17.44], "cations'_offset_above_their_layer's_anions_A": [null, 0.33, 0.34, 0.34, 0.35, 0.37, 0.36, null], "that_offset_in_the_bulk_A": [0.29, 0.29, 0.29, 0.29, 0.29, 0.29, 0.29, 0.29], "states_at_the_Fermi_level_per_eV_and_cation": [0.00037, 2e-05, 1.5e-06, 1.1e-06, 1.1e-05, 0.00011, 0.0014, 0.031], "nearest_phase_of_each_pair_of_neighbouring_layers": ["polar upwards", "polar upwards", "polar upwards", "polar upwards", "polar upwards", "polar upwards, but distorted", "polar upwards, but distorted"], "cations'_mean_Bader_charge_e": [2.62, 2.67, 2.67, 2.67, 2.67, 2.67, 2.67, 2.6]}, "r²SCAN+rVV10_interfaces": {"bottom": {"outermost_cations_to_the_electrode's_first_plane_A": 3.64, "that_plane's_buckling_A": 0.24, "outermost_non-metals'_heights_beyond_those_cations_A": {"O": [1.15, 1.23, 1.28, 1.28, 1.31, 1.36]}, "contacts_from_the_film_to_the_electrode": [{"pair": "O–Ti", "per_nm2": 8.8, "shortest_and_mean_A": [1.94, 2.06]}, {"pair": "Hf–Ti", "per_nm2": 5.0, "shortest_and_mean_A": [3.1, 3.5]}, {"pair": "Zr–Ti", "per_nm2": 5.0, "shortest_and_mean_A": [3.29, 3.63]}], "Bader_charge_of_the_electrode's_nearer_half_e_per_nm2": 2.54, "outermost_non-metals'_mean_Bader_charges_e": {"O": -1.28}, "search": "PET-MAD relaxed 192 structures, and DFT tried 4. In J/m² over the chosen one they had 0.00, 0.02, 0.00, 0.10 in r²SCAN+rVV10, roughly, and 0.00, 0.04, 0.07, 0.11 on PET-MAD."}, "top": {"outermost_cations_to_the_electrode's_first_plane_A": 1.92, "that_plane's_buckling_A": 0.23, "outermost_non-metals'_heights_beyond_those_cations_A": {"F": [-0.23, -0.05, -0.02], "O": [-0.3, -0.29, -0.29]}, "contacts_from_the_film_to_the_electrode": [{"pair": "Hf–N", "per_nm2": 7.6, "shortest_and_mean_A": [2.2, 2.38]}, {"pair": "Zr–N", "per_nm2": 8.8, "shortest_and_mean_A": [2.22, 2.51]}, {"pair": "Hf–Ti", "per_nm2": 11.4, "shortest_and_mean_A": [3.13, 3.43]}, {"pair": "Zr–Ti", "per_nm2": 11.4, "shortest_and_mean_A": [3.21, 3.45]}], "the_film_is_reconstructed_here": "Its atoms under the outermost cations lie up to 0.9 Å from the bulk's sites.", "Bader_charge_of_the_electrode's_nearer_half_e_per_nm2": -5.25, "outermost_non-metals'_mean_Bader_charges_e": {"F": -0.79, "O": -1.27}, "search": "PET-MAD relaxed 192 structures, and DFT tried 2. In J/m² over the chosen one they had 0.00, 0.05 in r²SCAN+rVV10, roughly, and 0.00, 0.05 on PET-MAD."}}, "r²SCAN+rVV10_structure": {"formula": "O93Hf24Zr24F3N60Ti50", "cell_A": [[5.245, 0.0, 0.0], [0.005, 15.105, 0.0], [-1.247, 5.907, 34.766]], "only_these_atoms_are_printed": "those from 0.7 Å inside the outermost cations' planes to 3.7 Å outside", "atoms_x_y_z_A": "N 0.33 8.53 -3.70; N 2.95 6.99 -3.69; N 3.00 13.10 -3.63; N 0.40 2.34 -3.62; N 0.36 14.49 -3.61; N 0.35 5.48 -3.57; N 3.03 1.00 -3.53; N 0.37 11.53 -3.53; Ti 2.16 14.55 -2.83; Ti 4.90 3.86 -2.81; Ti 4.70 12.97 -2.65; O 3.53 14.33 -1.36; O 0.94 13.80 -1.31; O 1.00 3.95 -1.28; O 3.94 11.79 -1.28; O 3.77 3.88 -1.23; O 3.52 8.91 -1.15; Hf 4.63 10.25 -0.07; Zr 2.45 12.79 -0.07; Zr 2.42 2.86 -0.06; Hf 5.00 15.05 0.02; Hf 5.09 4.91 0.09; Zr 2.53 7.76 0.09; O 0.65 6.74 0.45; O 0.67 1.68 0.50; O 3.30 1.08 0.57; O 0.71 11.74 0.62; O 3.33 6.01 0.64; O 4.67 5.78 17.14; O 2.02 7.01 17.15; O 1.99 12.06 17.15; F 4.65 11.05 17.21; Zr 2.67 10.20 17.29; Hf 0.14 2.72 17.33; Hf 0.13 7.62 17.36; F 2.12 1.89 17.40; F 4.76 0.77 17.42; Zr 2.78 15.02 17.48; Zr 2.79 5.22 17.48; Hf 0.23 12.88 17.71; N 0.96 14.36 19.24; N 3.64 12.98 19.30; N 3.48 3.89 19.32; N 0.79 8.39 19.34; N 3.40 9.90 19.37; N 0.96 5.37 19.38; N 3.53 6.86 19.39; N 0.84 11.45 19.42; N 0.75 2.38 19.43; N 3.39 0.81 19.46; Ti 4.44 5.38 20.29; Ti 4.32 11.43 20.29; Ti 1.77 6.90 20.30; Ti 1.74 3.86 20.31; Ti 4.31 8.41 20.33; Ti 1.65 0.83 20.34; Ti 1.65 9.93 20.35; Ti 4.28 2.35 20.38; Ti 4.33 14.45 20.38; Ti 1.76 12.93 20.43"}}, "polarised_downwards": {"outcome": "It stays polar, with 124% of the bulk's polarisation across its middle.", "between_the_outermost_cation_planes_A": 17.8, "barriers_at_the_bottom_and_top_eV": {"HSE06's edges on r²SCAN+rVV10's line-up": {"for_electrons": [4.7, 3.24], "for_holes": [1.12, 2.59]}, "r²SCAN+rVV10": {"for_electrons": [4.28, 2.82], "for_holes": [0.39, 1.85]}, "PBEsol": {"for_electrons": [3.88, 2.49], "for_holes": [0.22, 1.61]}, "LDA": {"for_electrons": [3.83, 2.47], "for_holes": [0.22, 1.58]}, "RPBE": {"for_electrons": [3.94, 2.55], "for_holes": [0.27, 1.67]}, "TASK": {"for_electrons": [4.8, 3.22], "for_holes": [0.6, 2.18]}}, "upward_field_in_the_film_MV_per_cm": {"r²SCAN+rVV10": -8.2, "PBEsol": -7.8, "LDA": -7.6, "RPBE": -7.8, "TASK": -8.9}, "r²SCAN+rVV10_in_the_middle": {"upward_polarisation_of_its_structure_at_no_field_uC_per_cm2": -67.9, "upward_displacement_field_uC_per_cm2": -71.7, "strain_across_the_film_percent": -0.7}, "r²SCAN+rVV10_cation_planes_from_the_bottom": {"height_A": [0.0, 2.32, 4.77, 7.27, 9.79, 12.31, 14.83, 17.8], "cations'_offset_above_their_layer's_anions_A": [null, -0.39, -0.37, -0.36, -0.35, -0.35, -0.51, null], "that_offset_in_the_bulk_A": [-0.29, -0.29, -0.29, -0.29, -0.29, -0.29, -0.29, -0.29], "states_at_the_Fermi_level_per_eV_and_cation": [0.01, 0.00073, 7.8e-05, 7.9e-06, 9.2e-07, 2.5e-06, 3.4e-05, 0.0047], "nearest_phase_of_each_pair_of_neighbouring_layers": ["polar downwards, but distorted", "polar downwards", "polar downwards", "polar downwards", "polar downwards", "polar downwards", "polar downwards, but distorted"], "cations'_mean_Bader_charge_e": [2.6, 2.67, 2.67, 2.67, 2.67, 2.67, 2.66, 2.63]}, "r²SCAN+rVV10_interfaces": {"bottom": {"outermost_cations_to_the_electrode's_first_plane_A": 2.14, "that_plane's_buckling_A": 0.13, "outermost_non-metals'_heights_beyond_those_cations_A": {"O": [-0.13, -0.12, -0.11, -0.1, -0.04, 0.53]}, "contacts_from_the_film_to_the_electrode": [{"pair": "O–Ti", "per_nm2": 1.3, "shortest_and_mean_A": [1.98, 1.98]}, {"pair": "Hf–N", "per_nm2": 6.3, "shortest_and_mean_A": [2.27, 2.57]}, {"pair": "Zr–N", "per_nm2": 7.6, "shortest_and_mean_A": [2.29, 2.59]}, {"pair": "Zr–Ti", "per_nm2": 11.4, "shortest_and_mean_A": [3.12, 3.51]}, {"pair": "Hf–Ti", "per_nm2": 11.4, "shortest_and_mean_A": [3.23, 3.54]}], "the_film_is_reconstructed_here": "Its atoms under the outermost cations lie up to 0.7 Å from the bulk's sites.", "Bader_charge_of_the_electrode's_nearer_half_e_per_nm2": -3.4, "outermost_non-metals'_mean_Bader_charges_e": {"O": -1.26}, "search": "PET-MAD relaxed 192 structures, and DFT tried 4. In J/m² over the chosen one they had 0.00, 0.02, 0.03, 0.18 in r²SCAN+rVV10, roughly, and 0.00, 0.01, 0.03, 0.10 on PET-MAD."}, "top": {"outermost_cations_to_the_electrode's_first_plane_A": 3.62, "that_plane's_buckling_A": 0.26, "outermost_non-metals'_heights_beyond_those_cations_A": {"F": [-1.27, 0.81, 0.84], "O": [1.02, 1.05, 1.19]}, "contacts_from_the_film_to_the_electrode": [{"pair": "O–Ti", "per_nm2": 2.5, "shortest_and_mean_A": [1.79, 1.82]}, {"pair": "Zr–N", "per_nm2": 3.8, "shortest_and_mean_A": [2.15, 2.34]}, {"pair": "Zr–Ti", "per_nm2": 7.6, "shortest_and_mean_A": [3.06, 3.51]}, {"pair": "Hf–Ti", "per_nm2": 2.5, "shortest_and_mean_A": [3.72, 3.74]}], "the_film_is_reconstructed_here": "Its outermost cations lie up to 3.5 Å from the bulk's sites, and its atoms under the outermost cations lie up to 2.5 Å from the bulk's sites.", "Bader_charge_of_the_electrode's_nearer_half_e_per_nm2": 0.26, "outermost_non-metals'_mean_Bader_charges_e": {"F": -0.77, "O": -1.24}, "search": "PET-MAD relaxed 192 structures, and DFT tried 4. In J/m² over the chosen one they had 0.00, 0.28, 0.16, 0.38 in r²SCAN+rVV10, roughly, and 0.00, 0.23, 0.23, 0.60 on PET-MAD."}}, "r²SCAN+rVV10_structure": {"formula": "O93Hf24Zr24F3N60Ti50", "cell_A": [[5.245, 0.0, 0.0], [0.005, 15.105, 0.0], [0.052, 2.278, 35.308]], "only_these_atoms_are_printed": "those from 0.7 Å inside the outermost cations' planes to 3.7 Å outside", "atoms_x_y_z_A": "Ti 3.59 5.75 -3.10; Ti 3.47 2.71 -3.08; Ti 1.01 7.27 -3.07; Ti 0.92 1.19 -3.07; Ti 3.63 14.80 -3.05; Ti 1.00 13.27 -3.04; Ti 0.91 10.27 -3.04; Ti 3.55 11.77 -3.03; Ti 3.59 8.76 -3.02; Ti 0.85 4.28 -2.50; N 1.85 8.82 -2.20; N 1.76 2.62 -2.20; N 1.90 14.80 -2.19; N 4.20 4.23 -2.18; N 4.52 13.25 -2.17; N 4.37 10.30 -2.14; N 4.54 7.27 -2.12; N 1.80 11.74 -2.09; N 1.91 5.86 -2.07; N 4.43 1.22 -2.07; O 0.69 4.22 -0.53; Zr 2.42 10.05 -0.08; Hf 5.02 2.45 -0.06; Zr 2.54 5.00 0.01; Zr 2.41 15.07 0.03; Hf 5.02 12.65 0.04; O 3.15 3.13 0.04; Hf 5.05 7.60 0.06; O 0.53 9.41 0.10; O 3.10 13.25 0.11; O 0.50 14.47 0.12; O 3.14 8.21 0.13; Hf 0.13 5.11 17.22; Zr 2.81 2.26 17.30; Hf 0.27 15.03 17.39; Zr 2.48 12.41 17.44; Hf 4.99 10.37 17.62; F 4.14 0.94 18.60; O 1.42 10.80 18.61; F 1.52 1.36 18.63; O 4.01 8.97 18.66; O 3.84 11.58 18.82; O 1.40 13.79 18.85; O 4.94 5.88 18.99; Zr 2.83 9.98 19.82; Ti 4.56 6.47 20.63; Ti 1.77 14.05 20.65; N 3.61 8.18 21.28; N 3.63 14.03 21.29; N 0.95 0.48 21.37; N 3.62 5.03 21.41; N 1.05 6.55 21.42; N 1.00 12.51 21.45; N 1.12 9.55 21.46; N 3.60 1.99 21.48; N 1.00 3.52 21.49"}}, "notes_on_the_results": {"doubts": ["With the film polarised upwards, the bottom electrode's plane 2, counted from the film, rearranged, with atoms 0.8 Å (rms) from its crystal's sites.", "With the film polarised downwards, the top electrode's plane 2, counted from the film, rearranged, with atoms 0.7 Å (rms) from its crystal's sites.", "In the capacitor that it's compared with, the bottom electrode's plane 2, counted from the film, rearranged, with atoms 0.8 Å (rms) from its crystal's sites."]}, "run_times": ["r²SCAN+rVV10 relaxation of the film's bulk crystal in VASP (12 atoms): 974 s on 32 vCPUs (AMD EPYC).", "r²SCAN+rVV10, PBEsol, LDA, RPBE, TASK band edges of the film's bulk crystal in VASP (12 atoms): 110 s on 32 vCPUs (AMD EPYC).", "HSE06 band edges of the film's bulk crystal in VASP (12 atoms): 2,856 s on 32 vCPUs (AMD EPYC).", "r²SCAN+rVV10 Berry phases and PBEsol optical permittivity of the film's bulk crystal in VASP (12 atoms): 1,084 s on 32 vCPUs (AMD EPYC).", "r²SCAN+rVV10 relaxation of an electrode's bulk crystal in VASP (8 atoms): 752 s on 16 vCPUs (AMD EPYC).", "r²SCAN+rVV10 relaxation and single points of a molecule in VASP, 2 runs (2 atoms): 257 to 313 s each on 16 vCPUs (AMD EPYC).", "search for an interface's structure with the learned potential PET-MAD, 4 runs (182 atoms): 900 to 1,502 s each on 32 vCPUs (AMD EPYC, Intel Xeon).", "first relaxation of a capacitor with the learned potential PET-MAD, 16 runs (218 to 254 atoms): 18 to 70 s each on 8 vCPUs (AMD EPYC, Intel Xeon).", "r²SCAN+rVV10 relaxation of a capacitor in VASP, with steps from PET-MAD, 17 runs (218 to 254 atoms): 4,741 to 14,175 s each on 32 vCPUs (AMD EPYC, Intel Xeon).", "r²SCAN+rVV10 single point of a capacitor in VASP, with Bader charges by critic2, 3 runs (254 atoms): 3,697 to 4,833 s each on 32 vCPUs (AMD EPYC).", "PBEsol, LDA, RPBE single points of a capacitor in VASP, 3 runs (254 atoms): 4,487 to 7,632 s each on 32 vCPUs (AMD EPYC).", "PBEsol single point of a capacitor in VASP, 2 runs (254 atoms): 4,820 to 13,816 s each on 32 vCPUs (AMD EPYC, Intel Xeon).", "r²SCAN+rVV10 single point of a capacitor with spin in VASP, 3 runs (254 atoms): 7,070 to 17,125 s each on 32 vCPUs (AMD EPYC, Intel Xeon).", "TASK single point of a capacitor in VASP, 3 runs (254 atoms): 3,473 to 6,038 s each on 32 vCPUs (AMD EPYC, Intel Xeon).", "r²SCAN+rVV10 band edges and Berry phase of a crystal that repeats the film's middle in VASP, 3 runs (12 atoms): 80 to 245 s each on 32 vCPUs (AMD EPYC, Intel Xeon).", "single points of a capacitor in VASP, with no result: 24,309 s on 32 vCPUs (AMD EPYC)."]}